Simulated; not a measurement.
{"title": "Selective deposition: binding and first reactions of aniline on bare cubic TaN(100), distorted", "notation": "A star marks what is bound to the surface.", "series": [{"series": "Selective deposition: aniline on each surface", "what_changes": "the surface"}, {"series": "Selective deposition: each inhibitor on bare cubic TaN(100), distorted", "what_changes": "the inhibitor"}], "method": {"slab": "The slab was cut from the bulk crystal, with 3 atomic layers. The lowest is held at the bulk's places. The best arrangements from annealing with the learned potential PET-MAD-S were at most 0.01 eV lower in DFT. For this record DFT relaxed all but the 32 held atoms of the slab's 96 (Ta₄₈N₄₈), in a periodic cell of 12.41 by 12.41 Å at 90° (1.54 nm²) that is 25 Å high.", "dft": "Plane-wave PAW DFT, with a cutoff of 510 eV (around which the plane waves fade out), a 3×3 mesh of k-points centred on Γ, Gaussian smearing of 0.2 eV and a dipole correction. Each gas is one molecule in a box, at the same cutoff. Structures were converged on r²SCAN+rVV10's own forces, to 0.03 eV/Å unless a doubt says otherwise, by our optimiser, in which a learned potential only chooses the next point. Each energy is then a single point with a search for lower electronic states, magnetic ones included. The values in optB88-vdW, rev-vdW-DF2 and RPBE are such single points on r²SCAN+rVV10's structures, and not those methods' own minima or saddles. RPBE has no dispersion term, so can put a state that dispersion binds, as it does a large adsorbed molecule, far too high.", "search_for_poses": "Poses of the whole molecule were proposed by the learned potential PET-MAD-S 1.6.0 and another learned potential, from 240 starts and by brief heating. DFT relaxed 6 of the lowest. The bound state is the lowest that stayed whole, of those and of the reactions' own starts, and a lower one may exist.", "search_for_reactions": "The sorts of reaction were chosen by rule, from the molecule's groups and the face's sites. Each was searched with the potential PET-MAD (PET-MAD-S 1.6, learned from r²SCAN without spin), with D3(BJ) added, from many docked starts at a few sites of each kind and from the lowest poses, by climbing from half-made bonds and by driving them. It would flatten this face, so its forces on the face's atoms were shifted to vanish at DFT's structure. DFT followed the likeliest paths of the likeliest sorts, going by their tops and by how firmly their products are held. A product is its own path's, and a lower one may lie at another site. A saddle has a negative curvature in DFT, and was followed down on both sides. No barrier was searched for between the gas, the bound state and a path's own start. A lower path, or another reaction altogether, may exist.", "warnings": "The optimiser's points go through the program's interface for dynamics, which can warn of a trajectory's energy whenever the search jumps to an unrelated structure. A real change of electronic state at a given structure shows against its single point, and is then listed as a doubt.", "states": "All of these are r²SCAN+rVV10's, unless a key names another method. An atom's number is its place in the cell, and a bonded neighbour is any atom within about 1.3 times the sum of the covalent radii, which at a saddle can be a mere contact. Energies count from the surface before the step, with any arriving gas far away. An imaginary wavenumber is from DFT's curvature along a direction that the optimiser's model gave, so its size is a lower limit. Atoms' moments are Hirshfeld's. Where a molecule has no bound empty level, its LUMO is a state of its box. A d band's centre is taken from 10 eV below the Fermi level to 5 eV above. The dipole is the whole cell's, and is positive where its positive end is on top. Lists of vibrations hold the other atoms still, and so can give a smaller imaginary one. Positions are those of the molecule and the atoms that hold it, with the vacuum along +z."}, "known_errors": ["This method's transition states missed our check against measurements: r²SCAN+rVV10 put 18 of 19, mostly of small molecules on silicon and metals, lower against the gas than experiments do, and was off by 0.38 eV on average (76% of their mean size, or 3.7 decades in a rate at 250 °C), and rev-vdW-DF2 by 0.30 eV (59%). A second check judged r²SCAN+rVV10's mean errors by pass marks that we fixed beforehand. Its measurements are mostly of small molecules, and its desorptions mostly of weakly bound ones, near 200 K. The 55 free-energy barriers to desorption from metals were 22% off, mostly too high, which passes, but is no better than guessing one value for all (rev-vdW-DF2 was 30% off, mostly too low, and misses). Without Au and Ag r²SCAN+rVV10's error is 32%, which would miss. The 31 on bare oxides and graphite were 18% off, which passes (rev-vdW-DF2 was 29% off, and misses). The 20 prefactors of desorption were 1.5 decades off, mostly too high, which only just passes, but is no better than guessing one value for all. The 16 free-energy barriers to a first reaction on metals were 26% off, mostly too low, which misses (rev-vdW-DF2 was 26% off, mostly too low, and misses). The 14 free-energy barriers to a layer's decomposition on metals were 51% off, mostly too high, which misses, and is no better than guessing one value for all (rev-vdW-DF2 was 50% off, and misses). The worst was four times too high, in a perfect layer that left its fragments no free site, and 3 more layers gave no value. The 10 chances that a precursor reacts at a collision were 4.2 decades off, too high in 8, which misses, and is no better than guessing one value for all (rev-vdW-DF2 was 4.0 decades off, too high in 8, and misses). About half of those references are our estimates from the dose that saturates a face, whereas the calculation is for its best site. The 12 chances that H₂ or CH₄ reacts at a collision with a metal were 1.6 decades off, too high in 12, which passes (rev-vdW-DF2 was 1.0 decades off, too high in 10, and passes). The 43 full layers' densities were 27% off, which misses. On metals the outcome was right for 42 of 43 molecules that react on heating, and 18 of 27 that leave whole, which misses. Another 5 of its slowest cases hadn't ended. No rate was checked for a precursor of Mo, Ru or Hf, on a native oxide, or for any precursor on a layer.", "In r²SCAN+rVV10, 39 bound states moved by 0.02 eV on average (1% of the binding), and by 0.2 eV at most. The tops of 34 fastest reactions moved by 0.11 eV (11% of the barrier): four were lower by 0.1 to 0.5 eV, and three were higher, the worst by 0.8 and 1.2 eV. Once a slower reaction's top fell by 0.5 eV, which made it the fastest. Both searches share their potentials and their rules for sites, so they can miss the same path.", "Outside the rates, energies are electronic ones, extrapolated to no smearing, with no zero-point, thermal or entropy terms and no spin–orbit coupling. They hold for this slab and coverage, and the slab's size wasn't varied for this case.", "The face is one ideal slab, without steps, defects or impurities other than any that its description names, and it carries one such molecule in each cell.", "These are calculated steps on ideal slabs, and no forecast of whether or where a film grows, even where the methods agree. A rule that we built on such steps called 22 of 50 published cases of selective deposition rightly (44%), where always saying “no selectivity” gets 25.", "The TaN(100) slab isn't in its lowest form. The values here count from the slab as it was prepared, unless they say otherwise. We didn't test whether a state has taken a lower form.", "Our TaN(100) has only three planes, which may be too few. "], "doubts": ["Real cubic TaN has vacancies. This perfect, thin slab distorts, which lifts one top N in four and lowers the energy by about 0.17 eV for each top Ta. That pattern is this cell's, not a measured one, and an adsorbate can change it.", "Some of these results are doubtful; see the notes after them."], "binding": {"value": {"quantity": "adsorption energy, which is negative where it binds. With its sign turned it's the barrier to desorption, if none lies in the way of adsorption", "eV": {"r²SCAN+rVV10": -2.37, "optB88-vdW": -2.14, "rev-vdW-DF2": -2.13, "RPBE": -0.26}, "agreement": "The slab's 3 methods with dispersion agree on the sign, and span 0.24 eV, or 10% of r²SCAN+rVV10's value. RPBE, without dispersion, has the same sign as r²SCAN+rVV10."}, "relaxed_poses_above_the_lowest_in_r²SCAN+rVV10_eV": "0.00, 0.03, 0.13, 0.36, 0.50, 0.57. These are the relaxations' own energies, before any search for a lower magnetic state.", "held_by": "5 bonds between its C and the face's Ta", "shortest_distances_Å": {"its C to the face's Ta": 2.34}, "its_most_stretched_bond": "C–C, by 11%", "states": {"the surface alone": {"bonded_neighbours_Å": {"Ta66": "N50 2.13, N81 2.15, N82 2.21, N93 2.26, N94 2.31", "Ta77": "N61 2.13, N92 2.15, N89 2.21, N96 2.26, N93 2.31"}, "bader_charges_e": {"Ta66": 1.81, "Ta77": 1.81}, "moments_muB": {"cell": 0.01, "Ta66": 0.03, "Ta77": -0.03}, "work_function_eV": 3.34, "d_band_centres_from_the_fermi_level_eV": {"Ta66": -0.01, "Ta77": -0.01}, "dipole_e_Å": 0.37}, "the free molecule": {"bonded_neighbours_Å": {"N97": "H104 1.01, H105 1.01, C98 1.39", "C99": "H106 1.08, C100 1.39, C98 1.40", "C102": "H109 1.08, C103 1.39, C101 1.39"}, "bader_charges_e": {"N97": -1.15, "C99": -0.02, "C102": -0.01}, "homo_lumo_gap_eV": {"r²SCAN+rVV10": 4.29}}, "the bound molecule": {"bonded_neighbours_Å": {"Ta66": "N81 2.18, N82 2.22, N93 2.22, N50 2.24, N94 2.24, C99 2.37", "Ta77": "N92 2.20, N93 2.21, N89 2.22, N61 2.24, N96 2.32, C102 2.34", "N97": "H104 1.01, H105 1.01, C98 1.35", "C99": "H106 1.09, C98 1.45, C100 1.52, Ta66 2.37", "C102": "H109 1.09, C101 1.43, C103 1.54, Ta77 2.34"}, "bader_charges_e": {"Ta66": 2.03, "Ta77": 1.97, "N97": -1.21, "C99": -0.25, "C102": -0.26, "sum over the atoms from the gas": -0.93}, "moments_muB": {"cell": 0.06, "Ta66": 0.0, "Ta77": -0.01, "N97": 0.0, "C99": 0.0, "C102": 0.0}, "work_function_eV": 3.13, "dipole_e_Å": 0.53}}, "vibrations": {"method": "r²SCAN+rVV10, harmonic, with imaginary wavenumbers written as negative", "moving_atoms": "C6H7N", "zero_point_energy_less_the_reactants_eV": -0.04, "wavenumbers_per_cm": [3612, 3498, 3140, 3114, 3067, 3050, 3047, 1642, 1500, 1477, 1423, 1388, 1314, 1283, 1264, 1159, 1101, 1074, 1009, 958, 956, 923, 870, 817, 785, 759, 716, 678, 603, 571, 544, 538, 531, 434, 364, 344, 302, 275, 186, 142, 126, 76]}, "positions_Å": "N50 4.65 7.58 8.08; N61 1.54 4.48 8.12; Ta65 4.65 4.64 10.31; Ta66 4.68 7.77 10.31; Ta77 1.48 4.72 10.35; Ta78 1.48 7.66 10.33; N81 6.16 6.20 10.62; N82 6.23 9.32 10.60; N89 -0.16 6.20 10.60; N92 0.04 3.09 10.67; N93 3.11 6.21 10.18; N94 3.10 9.36 10.31; N96 3.09 3.05 10.32; N97 5.69 6.12 13.56; C98 4.51 6.17 12.91; C99 3.97 7.46 12.55; C100 2.45 7.50 12.60; C101 1.75 6.31 12.75; C102 2.31 5.02 12.52; C103 3.85 4.95 12.56; H104 6.19 5.24 13.57; H105 6.28 6.93 13.51; H106 4.42 8.27 13.13; H107 2.00 8.41 12.99; H108 0.70 6.37 13.06; H109 1.82 4.22 13.08; H110 4.22 4.09 13.11"}, "notes_on_the_binding": ["In optB88-vdW the atoms' moments differ much from r²SCAN+rVV10's in the surface alone and the bound molecule.", "In rev-vdW-DF2 the atoms' moments differ much from r²SCAN+rVV10's in the surface alone and the bound molecule.", "In RPBE the atoms' moments differ much from r²SCAN+rVV10's in the surface alone and the bound molecule."], "reactions": [{"sort": "scission of one of its C–H bonds on the face's metal atoms", "equation": "aniline → C₆H₆N* + H*, by C–H scission, on the face's metal atoms", "reacting_bonds": {"where_the_path's_search_began": "at a C bonded to two C and one H, over one Ta atom", "bonds_to_break": ["C103–H110"], "pairs_that_the_search_drew_together": ["H110–Ta69", "C103–Ta69"]}, "outcome": "One saddle was found on the path. The product has a lower form, which a learned potential found and DFT relaxed, and the way to it wasn't calculated. The reaction energy is that form's.", "doubts": ["Some of these results are doubtful; see the notes after them."], "values": [{"quantity": "barrier, from the bound molecule to the highest saddle", "eV": {"r²SCAN+rVV10": 1.31, "optB88-vdW": 1.26, "rev-vdW-DF2": 1.33, "RPBE": 1.1}, "agreement": "The slab's 3 methods with dispersion span 0.07 eV, or 5% of r²SCAN+rVV10's value."}, {"quantity": "energy of the highest saddle, from the reactants apart", "eV": {"r²SCAN+rVV10": -1.07, "optB88-vdW": -0.88, "rev-vdW-DF2": -0.8, "RPBE": 0.84}, "agreement": "The slab's 3 methods with dispersion agree on the sign, and span 0.27 eV, or 25% of r²SCAN+rVV10's value. RPBE, without dispersion, has the opposite sign to r²SCAN+rVV10."}, {"quantity": "reaction energy with all the products on the surface, from the reactants apart", "eV": {"r²SCAN+rVV10": -2.5, "optB88-vdW": -2.31, "rev-vdW-DF2": -2.14, "RPBE": -0.98}, "agreement": "The slab's 3 methods with dispersion agree on the sign, and span 0.36 eV, or 14% of r²SCAN+rVV10's value. RPBE, without dispersion, has the same sign as r²SCAN+rVV10."}], "notes": ["In optB88-vdW the atoms' moments differ much from r²SCAN+rVV10's in the surface before the step, the path's start, the saddle, the path's end and the settled product.", "In rev-vdW-DF2 the atoms' moments differ much from r²SCAN+rVV10's in the surface before the step, the path's start, the saddle, the path's end and the settled product.", "In RPBE the atoms' moments differ much from r²SCAN+rVV10's in the surface before the step, the path's start, the saddle, the path's end and the settled product."], "states": [{"state": "the path's start", "is": "a minimum", "energy_eV": -2.01, "lengths_Å": {"C103–H110": 1.09, "H110–Ta69": 2.9, "C103–Ta69": 3.23}, "bonded_neighbours_Å": {"Ta69": "N53 2.12, N81 2.17, N85 2.21, N84 2.22, N88 2.32", "C103": "H110 1.09, C98 1.35, C102 1.49", "H110": "C103 1.09"}, "bader_charges_e": {"Ta69": 1.85, "C103": -0.06, "H110": -0.03, "sum over the atoms from the gas": -0.91}, "moments_muB": {"cell": 0.87, "Ta69": 0.04, "C103": 0.0, "H110": 0.0}, "work_function_eV": 3.31, "dipole_e_Å": 0.39, "other_bonds_since_the_reactants": "Ta70–N97, Ta73–C102 and Ta74–C99 formed"}, {"state": "the saddle", "is": "a saddle", "energy_eV": -1.07, "lengths_Å": {"C103–H110": 1.47, "H110–Ta69": 1.89, "C103–Ta69": 2.18}, "imaginary_wavenumber_per_cm": 817, "bonded_neighbours_Å": {"Ta69": "H110 1.89, C103 2.18, N81 2.21, N88 2.26, N84 2.29, N85 2.30, N53 2.41", "C103": "C98 1.43, C102 1.44, Ta69 2.18", "H110": "Ta69 1.89"}, "bader_charges_e": {"Ta69": 1.95, "C103": -0.25, "H110": -0.2, "sum over the atoms from the gas": -0.72}, "moments_muB": {"cell": 0.48, "Ta69": 0.0, "C103": 0.0, "H110": 0.0}, "work_function_eV": 3.08, "dipole_e_Å": 0.55, "other_bonds_since_the_reactants": "Ta70–N97 and Ta73–C102 formed"}, {"state": "the path's end", "is": "a minimum", "energy_eV": -1.48, "lengths_Å": {"C103–H110": 2.29, "H110–Ta69": 1.77, "C103–Ta69": 2.25}, "bonded_neighbours_Å": {"Ta69": "H110 1.77, N81 2.19, N84 2.24, N88 2.27, N85 2.36, N53 2.60, C103 2.25", "C103": "C98 1.41, C102 1.41, Ta69 2.25", "H110": "Ta69 1.77"}, "bader_charges_e": {"Ta69": 2.09, "C103": -0.27, "H110": -0.4, "sum over the atoms from the gas": -0.93}, "moments_muB": {"cell": 0.65, "Ta69": 0.01, "C103": 0.0, "H110": 0.0}, "work_function_eV": 3.06, "dipole_e_Å": 0.56, "other_bonds_since_the_reactants": "Ta70–N97 and Ta73–C102 formed, and N53–Ta69 parted"}, {"state": "the settled product", "bonded_neighbours_Å": {"Ta69": "C103 2.20, N81 2.21, N84 2.21, N85 2.23, N88 2.33, N53 2.35", "C103": "C98 1.40, C102 1.41, Ta69 2.20", "H110": "Ta65 1.78"}, "bader_charges_e": {"Ta69": 2.0, "C103": -0.32, "H110": -0.47}, "moments_muB": {"cell": 1.06, "Ta69": 0.0, "C103": 0.0, "H110": 0.0}, "work_function_eV": 3.28, "dipole_e_Å": 0.36}], "vibrations_at_its_top": {"method": "r²SCAN+rVV10, harmonic, with imaginary wavenumbers written as negative", "moving_atoms": "C6H7NTa", "zero_point_energy_less_the_reactants_eV": -0.13, "wavenumbers_per_cm": [3491, 3385, 3192, 3161, 3148, 3125, 1610, 1594, 1538, 1507, 1453, 1435, 1357, 1259, 1182, 1171, 1160, 1085, 1060, 1056, 995, 954, 902, 824, 794, 765, 734, 721, 640, 627, 562, 550, 499, 404, 333, 281, 203, 188, 161, 138, 119, 109, 81, 57, -817]}, "positions_Å": {"the saddle": "N53 7.68 4.50 8.17; Ta69 7.77 4.73 10.57; Ta70 7.70 7.65 10.27; Ta73 10.93 4.56 10.29; N81 6.10 6.17 10.67; N84 6.20 3.07 10.47; N85 9.42 6.29 10.18; N88 9.28 3.05 10.34; N97 7.84 7.43 12.54; C98 8.90 6.53 12.94; C99 9.95 7.02 13.68; C100 11.04 6.21 14.02; C101 11.03 4.90 13.60; C102 9.99 4.40 12.79; C103 8.87 5.21 12.39; H104 6.93 7.04 12.80; H105 7.94 8.33 13.00; H106 9.93 8.06 14.00; H107 11.86 6.61 14.60; H108 11.84 4.22 13.87; H109 9.95 3.34 12.61; H110 7.56 4.55 12.44", "the settled product": "N53 7.76 4.51 8.08; Ta65 4.70 4.64 10.39; Ta69 7.71 4.76 10.41; Ta70 7.72 7.64 10.30; N81 6.08 6.24 10.60; N84 6.27 3.08 10.52; N85 9.40 6.20 10.32; N88 9.33 3.09 10.34; N97 7.82 7.49 12.55; C98 8.07 6.22 13.26; C99 8.39 6.32 14.61; C100 8.61 5.17 15.35; C101 8.50 3.93 14.73; C102 8.19 3.86 13.38; C103 7.97 5.00 12.58; H104 6.92 7.86 12.85; H105 8.50 8.19 12.86; H106 8.46 7.30 15.08; H107 8.86 5.24 16.40; H108 8.67 3.02 15.30; H109 8.13 2.88 12.92; H110 4.61 4.52 12.16"}, "notes_on_the_results": {"doubts": ["The single point of the surface before the step has a force of 0.10 eV/Å, where the run that made its structure had 0.03. That run had no spin, and the single point has moments.", "The single point of the path's start, whose energy is the one used, lies 0.06 eV below the run that made its structure, so the two are probably in different electronic states.", "The single point of the saddle has a force of 0.16 eV/Å, where the run that made its structure had 0.02. That run had no spin, and the single point has moments.", "The program warned of the electronic state or energy of the saddle (changed order).", "The single point of the path's end has a force of 0.18 eV/Å, where the run that made its structure had 0.03. That run had no spin, and the single point has moments.", "The single point of the settled product has a force of 0.24 eV/Å, where the run that made its structure had 0.02. That run had no spin, and the single point has moments."]}}, {"sort": "scission of its N–H bond at the face's N", "equation": "aniline → NHPh* + H*, by N–H scission, with the H going to the face's N", "reacting_bonds": {"where_the_path's_search_began": "with the molecule's H brought to an N atom bonded to five Ta, and its N to a Ta atom bonded to five N", "bonds_to_form": ["H104–N90"], "bonds_to_break": ["N97–H104"], "pairs_that_the_search_drew_together": ["N97–Ta75"]}, "outcome": "One saddle was found on the path. The product has a lower form, which a learned potential found and DFT relaxed, and the way to it wasn't calculated. The reaction energy is that form's.", "doubts": ["Some of these results are doubtful; see the notes after them."], "values": [{"quantity": "barrier, from the bound molecule to the highest saddle", "eV": {"r²SCAN+rVV10": 1.32, "optB88-vdW": 1.26, "rev-vdW-DF2": 1.36, "RPBE": 1.0}, "agreement": "The slab's 3 methods with dispersion span 0.10 eV, or 8% of r²SCAN+rVV10's value."}, {"quantity": "energy of the highest saddle, from the reactants apart", "eV": {"r²SCAN+rVV10": -1.05, "optB88-vdW": -0.88, "rev-vdW-DF2": -0.77, "RPBE": 0.73}, "agreement": "The slab's 3 methods with dispersion agree on the sign, and span 0.28 eV, or 27% of r²SCAN+rVV10's value. RPBE, without dispersion, has the opposite sign to r²SCAN+rVV10."}, {"quantity": "reaction energy with all the products on the surface, from the reactants apart", "eV": {"r²SCAN+rVV10": -1.9, "optB88-vdW": -1.77, "rev-vdW-DF2": -1.63, "RPBE": -0.21}, "agreement": "The slab's 3 methods with dispersion agree on the sign, and span 0.27 eV, or 14% of r²SCAN+rVV10's value. RPBE, without dispersion, has the same sign as r²SCAN+rVV10."}], "notes": ["In optB88-vdW the atoms' moments differ much from r²SCAN+rVV10's in the surface before the step, the path's start, the saddle, the path's end and the settled product.", "In rev-vdW-DF2 the atoms' moments differ much from r²SCAN+rVV10's in the surface before the step, the path's start, the saddle, the path's end and the settled product.", "In RPBE the atoms' moments differ much from r²SCAN+rVV10's in the surface before the step, the path's start, the saddle, the path's end and the settled product."], "states": [{"state": "the saddle", "is": "a saddle", "energy_eV": -1.05, "lengths_Å": {"H104–N90": 1.29, "N97–H104": 1.33, "N97–Ta75": 2.27}, "angles_deg": {"N97–H104–N90": 142}, "imaginary_wavenumber_per_cm": 1479, "bonded_neighbours_Å": {"Ta75": "N91 2.20, N59 2.21, N86 2.22, N97 2.27, N90 2.30, N87 2.35", "N90": "H104 1.29, Ta78 2.16, Ta79 2.21, Ta74 2.23, Ta75 2.30", "N97": "H105 1.02, H104 1.33, C98 1.40, Ta75 2.27", "H104": "N90 1.29, N97 1.33"}, "bader_charges_e": {"Ta75": 1.89, "N90": -1.62, "N97": -1.27, "H104": 0.49, "sum over the atoms from the gas": -0.13}, "moments_muB": {"cell": 0.03, "Ta75": 0.0, "N90": 0.0, "N97": 0.0, "H104": 0.0}, "work_function_eV": 3.08, "dipole_e_Å": 0.59}, {"state": "the settled product", "bonded_neighbours_Å": {"Ta75": "N97 2.15, N86 2.21, N91 2.22, N59 2.27, N90 2.32, N87 2.36", "N90": "H104 1.03, Ta78 2.23, Ta74 2.25, Ta79 2.27, Ta75 2.32", "N97": "H105 1.02, C98 1.37, Ta75 2.15", "H104": "N90 1.03"}, "bader_charges_e": {"Ta75": 1.97, "N90": -1.52, "N97": -1.28, "H104": 0.35}, "moments_muB": {"cell": 0.52, "Ta75": 0.0, "N90": 0.0, "N97": 0.0, "H104": 0.0}, "work_function_eV": 3.2, "dipole_e_Å": 0.49}], "notes_on_the_results": {"doubts": ["The single point of the surface before the step has a force of 0.10 eV/Å, where the run that made its structure had 0.03. That run had no spin, and the single point has moments.", "The single point of the path's start has a force of 0.16 eV/Å, where the run that made its structure had 0.02. That run had no spin, and the single point has moments.", "The single point of the saddle has a force of 0.14 eV/Å, where the run that made its structure had 0.01. That run had no spin, and the single point has moments.", "The single point of the path's end has a force of 0.18 eV/Å, where the run that made its structure had 0.01. That run had no spin, and the single point has moments.", "The single point of the settled product has a force of 0.20 eV/Å, where the run that made its structure had 0.03. That run had no spin, and the single point has moments."]}}, {"sort": "scission of its N–H bond on the face's metal atoms", "equation": "aniline → NHPh* + H*, by N–H scission, on the face's metal atoms", "reacting_bonds": {"where_the_path's_search_began": "over one Ta atom", "bonds_to_break": ["N97–H104"], "pairs_that_the_search_drew_together": ["H104–Ta74", "N97–Ta74"]}, "outcome": "One saddle was found on the path.", "doubts": ["Some of these results are doubtful; see the notes after them."], "values": [{"quantity": "barrier, from the bound molecule to the highest saddle", "eV": {"r²SCAN+rVV10": 1.58, "optB88-vdW": 1.41, "rev-vdW-DF2": 1.48, "RPBE": 1.04}, "agreement": "The slab's 3 methods with dispersion span 0.17 eV, or 11% of r²SCAN+rVV10's value."}, {"quantity": "energy of the highest saddle, from the reactants apart", "eV": {"r²SCAN+rVV10": -0.79, "optB88-vdW": -0.74, "rev-vdW-DF2": -0.64, "RPBE": 0.78}, "agreement": "The slab's 3 methods with dispersion agree on the sign, and span 0.15 eV, or 19% of r²SCAN+rVV10's value. RPBE, without dispersion, has the opposite sign to r²SCAN+rVV10."}, {"quantity": "reaction energy with all the products on the surface, from the reactants apart", "eV": {"r²SCAN+rVV10": -2.45, "optB88-vdW": -2.27, "rev-vdW-DF2": -2.1, "RPBE": -0.75}, "agreement": "The slab's 3 methods with dispersion agree on the sign, and span 0.35 eV, or 14% of r²SCAN+rVV10's value. RPBE, without dispersion, has the same sign as r²SCAN+rVV10."}], "notes": ["In optB88-vdW the atoms' moments differ much from r²SCAN+rVV10's in the surface before the step, the path's start, the saddle and the path's end.", "In rev-vdW-DF2 the atoms' moments differ much from r²SCAN+rVV10's in the surface before the step, the path's start, the saddle and the path's end.", "In RPBE the atoms' moments differ much from r²SCAN+rVV10's in the surface before the step, the path's start, the saddle and the path's end."], "states": [{"state": "the saddle", "is": "a saddle", "energy_eV": -0.79, "lengths_Å": {"N97–H104": 1.44, "H104–Ta74": 2.72, "N97–Ta74": 2.19}, "imaginary_wavenumber_per_cm": 1554, "bonded_neighbours_Å": {"Ta74": "N97 2.19, N90 2.21, N58 2.22, N89 2.23, N86 2.24, N85 2.28", "N97": "H105 1.02, C98 1.39, Ta74 2.19", "H104": "Ta70 2.17"}, "bader_charges_e": {"Ta74": 2.0, "N97": -1.17, "H104": -0.03, "sum over the atoms from the gas": -0.53}, "moments_muB": {"cell": 0.27, "Ta74": 0.0, "N97": 0.01, "H104": 0.01}, "work_function_eV": 3.16, "dipole_e_Å": 0.5, "other_bonds_since_the_reactants": "Ta70–H104 and Ta75–C103 formed"}, {"state": "the path's end", "is": "a minimum", "energy_eV": -2.45, "lengths_Å": {"N97–H104": 3.31, "H104–Ta74": 3.65, "N97–Ta74": 2.11}, "bonded_neighbours_Å": {"Ta74": "N97 2.11, N90 2.22, N89 2.23, N86 2.24, N85 2.30, N58 2.31", "N97": "H105 1.02, C98 1.36, Ta74 2.11", "H104": "Ta70 1.78"}, "bader_charges_e": {"Ta74": 2.06, "N97": -1.27, "H104": -0.47, "sum over the atoms from the gas": -1.07}, "moments_muB": {"cell": -0.55, "Ta74": 0.0, "N97": 0.0, "H104": 0.0}, "work_function_eV": 3.39, "dipole_e_Å": 0.3, "other_bonds_since_the_reactants": "Ta70–H104 and Ta75–C103 formed"}], "notes_on_the_results": {"doubts": ["The single point of the surface before the step has a force of 0.10 eV/Å, where the run that made its structure had 0.03. That run had no spin, and the single point has moments.", "The single point of the path's start has a force of 0.16 eV/Å, where the run that made its structure had 0.02. That run had no spin, and the single point has moments.", "The single point of the saddle has a force of 0.16 eV/Å, where the run that made its structure had 0.03. That run had no spin, and the single point has moments.", "The single point of the path's end has a force of 0.20 eV/Å, where the run that made its structure had 0.03. That run had no spin, and the single point has moments."]}}], "other_sorts_that_were_searched": [{"sort": "scission of one of its C–H bonds at the face's N", "equation": "aniline → C₆H₆N* + H*, by C–H scission, with the H going to the face's N", "outcome": "The potential ranked it behind those above, so DFT didn't follow it."}], "rates": {"about": "Rates are by transition-state theory, from each named method's energies on r²SCAN+rVV10's structures, with a value for each temperature. The spread is the range of the methods' logarithms. rev-vdW-DF2 and optB88-vdW are close kin, so their agreement shows little. Gases are ideal, with their translation, rigid rotation, symmetry number and spin. Calculated vibrations are r²SCAN+rVV10's harmonic ones, of the whole molecule and of the surface's light atoms that it engages. A small imaginary one counts as real, and any under 50 cm⁻¹ is raised to that. Estimated vibrations come from a rule of ours, which turns a gas's rigid motions into soft vibrations and is fitted to calculated ones, so their prefactors are only typical ones. On 919 calculated states, most of them outside that fit, it misses the free energy's thermal part by 12% on average (about 13-fold in a rate at 280 °C), and by far more with bulky ligands, so it's shifted to match a like calculated state where there is one. Every site is taken to cover 0.2 nm², to match the calculated one, to ignore its neighbours and to trap each molecule that strikes it while it's empty. Desorption follows from that by detailed balance. “At once” marks a constant over kT/h, about 10¹³ s⁻¹, where this theory fails and no spread is given. A reaction's rate is how fast an unreacted site is converted for good, if that were its only reaction. A product can fall back until its by-product leaves, or until a further step uses it up, which is assumed to take a second. Only the time that a site spends unreacted is counted, so a rate can exceed that step's. An H atom that splits off an arriving molecule on a metal is assumed not to return. The rate includes the wait for a molecule, so it can't exceed the collisions, and methods that all reach that limit may still differ on the barrier. Tunnelling, other conformers and a weakly bound molecule's free gliding are left out, so the spread isn't the whole error. These are single steps on an ideal face, and not rates of growth.", "celsius": [150, 250, 350, 450], "gas_pressure_Pa": 10, "log10_collisions_with_a_site_per_second": [4.4, 4.4, 4.3, 4.3], "the_whole_molecule": {"vibrations": "calculated", "entropy_of_adsorption_J_per_mol_K_at_250_C_and_1_bar": -209, "desorption": {"log10_prefactor_per_second_at_250_C": 19.1, "arrhenius_activation_energy_eV_at_250_C": {"r²SCAN+rVV10": 2.35, "rev-vdW-DF2": 2.11, "optB88-vdW": 2.12}, "log10_rate_constant_per_second": {"r²SCAN+rVV10": [-9.0, -3.6, 0.0, 2.6], "rev-vdW-DF2": [-6.1, -1.2, 2.0, 4.3], "optB88-vdW": [-6.2, -1.4, 1.9, 4.2], "spread": [2.9, 2.4, 2.0, 1.7]}}, "log10_share_of_sites_taken_if_it_did_not_react": {"r²SCAN+rVV10": [0.0, 0.0, 0.0, 0.0], "rev-vdW-DF2": [0.0, 0.0, 0.0, -0.3], "optB88-vdW": [0.0, 0.0, 0.0, -0.3], "spread": [0.0, 0.0, 0.0, 0.3]}}, "reactions": [{"equation": "aniline → C₆H₆N* + H*, by C–H scission, on the face's metal atoms", "note": "By r²SCAN+rVV10 at 350 °C its H could return within a second, so its rate holds only if that H is carried off.", "vibrations": "calculated", "over_its_transition_state_from_the_bound_molecule": {"log10_prefactor_per_second_at_250_C": 13.6, "arrhenius_activation_energy_eV_at_250_C": {"r²SCAN+rVV10": 1.24, "rev-vdW-DF2": 1.26, "optB88-vdW": 1.19}, "log10_rate_constant_per_second": {"r²SCAN+rVV10": [-1.1, 1.7, 3.6, 5.0], "rev-vdW-DF2": [-1.4, 1.5, 3.4, 4.8], "optB88-vdW": [-0.6, 2.2, 4.0, 5.3], "spread": [0.8, 0.7, 0.6, 0.5]}}, "log10_reverse_rate_constant_per_second": {"r²SCAN+rVV10": [-3.7, -0.5, 1.7, 3.2], "rev-vdW-DF2": [-2.6, 0.3, 2.4, 3.8], "optB88-vdW": [-3.7, -0.5, 1.6, 3.2], "spread": [1.1, 0.8, 0.8, 0.6]}, "log10_chance_that_a_colliding_molecule_reacts_before_it_leaves": {"r²SCAN+rVV10": [0.0, 0.0, 0.0, 0.0], "rev-vdW-DF2": [0.0, 0.0, 0.0, -0.1], "optB88-vdW": [0.0, 0.0, 0.0, 0.0], "spread": [0.0, 0.0, 0.0, 0.1]}, "log10_rate_per_site_per_second_if_it_were_the_only_reaction": {"r²SCAN+rVV10": [-1.1, 1.7, 3.5, 4.2], "rev-vdW-DF2": [-1.4, 1.5, 3.4, 4.1], "optB88-vdW": [-0.6, 2.2, 3.8, 4.2], "spread": [0.8, 0.7, 0.4, 0.1]}}, {"equation": "aniline → NHPh* + H*, by N–H scission, with the H going to the face's N", "note": "By r²SCAN+rVV10 at 150 °C its product mostly falls back, so its rate rests on the assumed further step, and would be higher if that is quicker.", "vibrations": "calculated and estimated", "over_its_transition_state_from_the_bound_molecule": {"log10_prefactor_per_second_at_250_C": 13.8, "log10_rate_constant_per_second": {"r²SCAN+rVV10": [-1.1, 1.7, 3.7, 5.1], "rev-vdW-DF2": [-1.6, 1.4, 3.4, 4.8], "optB88-vdW": [-0.4, 2.3, 4.2, 5.5], "spread": [1.2, 0.9, 0.8, 0.7]}}, "log10_rate_per_site_per_second_if_it_were_the_only_reaction": {"r²SCAN+rVV10": [-5.0, -3.9, -3.2, -2.7], "rev-vdW-DF2": [-5.3, -4.2, -3.4, -3.1], "optB88-vdW": [-3.8, -3.0, -2.4, -2.2], "spread": [1.5, 1.2, 1.0, 0.9]}}, {"equation": "aniline → NHPh* + H*, by N–H scission, on the face's metal atoms", "note": "By r²SCAN+rVV10 at 350 °C its H could return within a second, so its rate holds only if that H is carried off.", "vibrations": "calculated and estimated", "over_its_transition_state_from_the_bound_molecule": {"log10_prefactor_per_second_at_250_C": 14.2, "log10_rate_constant_per_second": {"r²SCAN+rVV10": [-3.3, 0.0, 2.3, 3.9], "rev-vdW-DF2": [-2.2, 1.0, 3.1, 4.6], "optB88-vdW": [-1.2, 1.7, 3.7, 5.2], "spread": [2.1, 1.7, 1.4, 1.3]}}, "log10_rate_per_site_per_second_if_it_were_the_only_reaction": {"r²SCAN+rVV10": [-3.3, 0.0, 2.3, 3.8], "rev-vdW-DF2": [-2.2, 1.0, 3.1, 4.0], "optB88-vdW": [-1.2, 1.7, 3.6, 4.2], "spread": [2.1, 1.7, 1.3, 0.4]}}]}, "notes_on_the_results": {"doubts": ["The single point of the surface alone has a force of 0.10 eV/Å, where the run that made its structure had 0.03. That run had no spin, and the single point has moments.", "The single point of the bound molecule has a force of 0.13 eV/Å, where the run that made its structure had 0.02. That run had no spin, and the single point has moments."]}, "run_times": ["placing of the adsorbate's starts, by geometry alone: 5 s on 4 vCPUs (AMD EPYC).", "relaxations with a learned potential, and not DFT, 2 runs (110 atoms): 1 to 25 s each on one shared H100.", "anneals by molecular dynamics, and relaxations with a learned potential, and not DFT, 4 runs (110 atoms): 18 to 70 s each on one shared H100.", "search for poses with the learned potential PET-MAD-S 1.6.0 and D3 (110 atoms): 1,146 s on 16 vCPUs (AMD EPYC).", "r²SCAN+rVV10 relaxation, with the learned potential PET-MAD choosing the steps, 10 runs (96 to 110 atoms): 373 to 2,753 s each on 16 vCPUs (AMD EPYC, Intel Xeon).", "r²SCAN+rVV10 single point, with a search for lower electronic states, 14 runs (96 to 110 atoms): 3,640 to 12,065 s each on 32 vCPUs (AMD EPYC, Intel Xeon).", "r²SCAN+rVV10 relaxation of a molecule in the DFT code, with the learned potential PET-MAD choosing the steps (14 atoms): 25 s on 8 vCPUs (AMD EPYC).", "r²SCAN+rVV10 single point of a molecule in the DFT code, with a search for lower electronic states (14 atoms): 47 s on 8 vCPUs (AMD EPYC).", "search for the step's paths with the learned potential PET-MAD and D3(BJ), 4 runs (110 atoms): 1,359 to 3,883 s each on 16 vCPUs (AMD EPYC, Intel Xeon).", "r²SCAN+rVV10 search for saddles and their ends in the DFT code, with the learned potential PET-MAD choosing the steps, 3 runs (110 atoms): 3,751 to 18,313 s each on 32 vCPUs (AMD EPYC, Intel Xeon).", "rev-vdW-DF2 single point, with a search for lower electronic states, 7 runs (96 to 110 atoms): 455 to 1,625 s each on 32 vCPUs (AMD EPYC, Intel Xeon).", "optB88-vdW single point, with a search for lower electronic states, 7 runs (96 to 110 atoms): 396 to 2,621 s each on 32 vCPUs (AMD EPYC, Intel Xeon).", "RPBE single point, with a search for lower electronic states, 7 runs (96 to 110 atoms): 364 to 3,104 s each on 32 vCPUs (AMD EPYC, Intel Xeon).", "rev-vdW-DF2 single point of a molecule in the DFT code, with a search for lower electronic states (14 atoms): 17 s on 8 vCPUs (AMD EPYC).", "optB88-vdW single point of a molecule in the DFT code, with a search for lower electronic states (14 atoms): 16 s on 8 vCPUs (AMD EPYC).", "RPBE single point of a molecule in the DFT code, with a search for lower electronic states (14 atoms): 9 s on 8 vCPUs (AMD EPYC).", "rev-vdW-DF2 single points on 3 structures in the DFT code, with a search for lower electronic states, 2 runs (110 atoms): 1,502 to 3,181 s each on 32 vCPUs (Intel Xeon).", "optB88-vdW single points on 3 structures in the DFT code, with a search for lower electronic states, 2 runs (110 atoms): 3,655 to 3,751 s each on 32 vCPUs (Intel Xeon).", "RPBE single points on 3 structures in the DFT code, with a search for lower electronic states, 2 runs (110 atoms): 2,683 to 16,524 s each on 32 vCPUs (Intel Xeon).", "r²SCAN+rVV10 force constants by finite differences in the DFT code, 28 runs (96 to 110 atoms): 721 to 8,353 s each on 16 vCPUs (AMD EPYC, Intel Xeon).", "r²SCAN+rVV10 force constants by finite differences in the DFT code (14 atoms): 442 s on 8 vCPUs (AMD EPYC)."]}